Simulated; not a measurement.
{"formula": "ZnGa2O4", "space_group": "Fd-3m", "property": "an insulator's quasiparticle gap, as photoemission measures it", "method": {"name": "G₀W₀, starting from the crystal as relaxed in r²SCAN", "program": "dft", "settings": {"start": "HSE06"}, "as_run": ["G₀W₀ from HSE06, by the DFT code, on the structure that r²SCAN relaxed in the DFT code, with the screening's full dependence on frequency and without spin–orbit coupling or phonons. G₀W₀'s gap includes the effect of the self-energy's off-diagonal terms."], "by_quantity": ["band gap, least direct gap: G₀W₀ from HSE06"], "in_general": "One step of many-body perturbation theory corrects a starting functional's band edges for screened exchange and correlation. Excitons, phonons and spin–orbit coupling, which usually lower absorption edges, are left out. Started from r²SCAN it averaged 0.1 eV above 24 simple solids' measured gaps, and started from HSE06 0.3, scattering by 0.2. Those tests extrapolated the basis, where this calculation takes the DFT code's correction for it, and their errors needn't hold where compact d or f levels form a band edge. None of these tests had the self-energy's off-diagonal terms. The DFT code calculates the quasiparticle levels. Our own scripts extrapolate them in k-points, apply the DFT code's correction for the incomplete basis and the effect of its off-diagonal terms, interpolate the corrections onto the crystal's denser bands, and for heavy atoms may estimate spin–orbit coupling from its effect in r²SCAN."}, "caution": "Some of these results are doubtful; see the notes after them.", "values": {"band_gap_by_G₀W₀_from_HSE06_in_eV": 5.69, "least_direct_gap_by_G₀W₀_from_HSE06_in_eV": 5.87, "excess_of_the_least_direct_gap_over_the_band_gap_by_G₀W₀_from_HSE06_in_eV": 0.18}, "structure": {"origin_choice": 2, "cell": {"a": 8.328}, "sites": [["Zn", "8a", 0.125, 0.125, 0.125], ["Ga", "16d", 0.5, 0.5, 0.5], ["O", "32e", 0.2616, 0.2616, 0.2616]], "relaxed_in": "r²SCAN", "starting_structure": "a calculated one from the Materials Project"}, "notes_on_the_results": {"notes": ["G₀W₀ from HSE06, by the DFT code, on the structure that r²SCAN relaxed in the DFT code, with the screening's full dependence on frequency and without spin–orbit coupling or phonons. G₀W₀'s gap includes the effect of the self-energy's off-diagonal terms.", "Band gap by G₀W₀: 5.69 eV, indirect, from a point near k = (0.5, 0.5, 0) to Γ. The least direct gap is 5.87 eV, at Γ. Here k is in the reciprocal axes of the conventional cell.", "In HSE06, G₀W₀'s two edge states lie 4.41 eV apart. The quasiparticles' weights Z are 0.81 at the top and 0.86 at the bottom.", "Convergence: 27 k-points, with the screening and the empty bands cut off at 100 eV, give an unconverged 5.19 eV between the two states that form the edges once the basis is corrected, but before the bands mix. Extrapolating the mesh, from 16 and 27 points, changes that by −0.01 eV. The DFT code's own correction for the incomplete basis, taken from two further runs on that finer mesh, one without it and one with it and with the program's own choice of bands and screening cutoff, changes it by +0.52 eV. The self-energy's off-diagonal terms, which let the bands mix, are from one more run on that mesh, and change the gap by −0.01 eV. An edge lies between the mesh's points, where the correction is interpolated. The numerical error is about ±0.25 eV, mostly from the basis. That error's share from the basis isn't measured for this crystal, but is taken as 40% of the correction, and at least 0.25 eV. That of the mixing isn't estimated, and is left out.", "Where HSE06 mixes Zn's filled 3d levels into the valence top, the off-diagonal terms can undo part of that and raise the top, though no second code has checked by how much. The weights Z, the gaps between the same states and any remark on the bands' order are for the states before they mix. The compact d levels of Zn converge very slowly with the basis in GW, so where they form a band edge, the gap rests on the DFT code's correction for that basis, and may be off by a few tenths of an eV. But its accuracy isn't established for Zn, where the error may be larger. Spin–orbit coupling changes r²SCAN's gap by under 0.02 eV.", "The self-energy's off-diagonal terms, which G₀W₀ usually leaves out, are included here."], "on_the_method": {"caveats": ["Where HSE06 mixes Zn's filled 3d levels into the valence top, the off-diagonal terms can undo part of that and raise the top, though no second code has checked by how much. The weights Z, the gaps between the same states and any remark on the bands' order are for the states before they mix. The compact d levels of Zn converge very slowly with the basis in GW, so where they form a band edge, the gap rests on the DFT code's correction for that basis, and may be off by a few tenths of an eV. But its accuracy isn't established for Zn, where the error may be larger.", "The self-energy's off-diagonal terms, which G₀W₀ usually leaves out, are included here.", "An edge lies between the mesh's points, where the correction is interpolated. The numerical error is about ±0.25 eV, mostly from the basis. That error's share from the basis isn't measured for this crystal, but is taken as 40% of the correction, and at least 0.25 eV. That of the mixing isn't estimated, and is left out."], "uncertainty_of_the_calculation": {"band gap": "0.25 eV"}}}, "run_times": {"this_calculation": ["G₀W₀@HSE06 quasiparticle energies with their ground state, 2 runs (14 atoms, 390 bands, 100 eV screening cutoff): 80 s (16 k-points) and 2.0 min (3×3×3 k-mesh) on 4 vCPUs (Intel Xeon).", "G₀W₀@HSE06 quasiparticle energies without the basis correction, with their ground state (14 atoms, 3×3×3 k-mesh, 390 bands, 100 eV screening cutoff): 23 s on 4 vCPUs (Intel Xeon).", "G₀W₀@HSE06 quasiparticle energies with the basis correction, with their ground state (14 atoms, 3×3×3 k-mesh, 276 bands, 101 eV screening cutoff): 24 s on 4 vCPUs (Intel Xeon).", "G₀W₀@HSE06 quasiparticle energies with the basis correction and off-diagonal terms, with their ground state (14 atoms, 3×3×3 k-mesh, 276 bands, 101 eV screening cutoff): 45 s on 4 vCPUs (Intel Xeon).", "r²SCAN single point with band energies, 2 runs (14 atoms, 4×4×4 k-mesh): 2 s (bands at 4 k-points) and 3 s (bands at 2 k-points) on 4 vCPUs (Intel Xeon).", "r²SCAN+SOC single point with band energies (14 atoms, 4×4×4 k-mesh, with a search for the band edges over many further k-points): 44 s on 16 vCPUs (Intel Xeon).", "Together these used 32 vCPU-minutes."]}}